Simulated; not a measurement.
{"formula": "LuPaO4", "space_group": "P4/mmm", "property": "relaxed structure and formation energy", "method": {"name": "r²SCAN", "program": "dft", "known_error": "On compounds of Pa to Cm in our tests, with or without rVV10, it missed over 50 measured formation enthalpies by 0.07 to 0.08 eV per atom and 147 volumes by 2.2% on average."}, "notes": ["A learned potential took the relaxation's first steps, and DFT finished it. No distortion of lower symmetry was looked for, except any that an order of spins or orbitals brings, so the crystal may be unstable against one.", "The values with spin–orbit coupling rest on a further run, with no atom moved. All the others leave it out. With Pa to Cm we haven't tested the coupling's effect on the formation energy against measurement, and it can differ much between functionals and between programs.", "The hull is built from a list of measured and predicted phases of these elements, in the same method. Most of those were relaxed by a learned potential and then loosely by DFT, which in a few left the potential's cell as it was.", "In our tests the cohesive energies of Th to Cm missed by up to 1 eV per atom.", "The formation energy is relative to hcp Lu (ferromagnetic in r²SCAN, unlike the real metal; the moments lower that metal by about 25 meV per Lu atom), tetragonal Pa and O₂ molecules.", "Few compounds of Pa have been made, so a missing competing phase is likelier than usual.", "The relaxed crystal is itself among the listed phases, one from the Materials Project.", "Protactinium has no stable isotope, so this crystal is radioactive.", "Where empty 5f levels set the gap, that in r²SCAN can be far narrower than a hybrid functional's, and we haven't tested it against measurement.", "With spin–orbit coupling a gap in r²SCAN is usually too narrow, so it needn't be nearer the real one than the gap without."], "values": {"formation_energy_eV_per_atom": -3.979, "energy_above_hull_meV_per_atom": 0, "cohesive_energy_eV_per_atom": 7.66, "band_gap_eV": 2.55, "gap_is_direct": false, "least_direct_gap_eV": 2.78, "density_g_per_cm3": 10.38, "volume_Å3_per_atom": 12.53, "magnetic_order": "none", "formation_energy_with_spin_orbit_eV_per_atom": -3.991, "band_gap_with_spin_orbit_eV": 2.43, "least_direct_gap_with_spin_orbit_eV": 2.64, "dimensions_of_bonding": 3, "is_polar": false, "nearest_neighbours_Å": {"Pa–O": 2.29, "Lu–O": 2.32}, "neighbours": {"Lu": "8 O at 2.32 Å [LuO₈ cube]", "Pa": "8 O at 2.29 Å [PaO₈ cube]", "O": "2 Pa at 2.29 Å and 2 Lu at 2.32 Å"}, "shortest_distances_of_other_pairs_Å": {"Lu–Pa": 3.76, "Lu–Lu": 3.77, "Pa–Pa": 3.77}, "lowest_mixture_of_other_formulas": [{"formula": "Pa2O5", "space_group": "R-3m", "share_of_atoms": 0.583, "formation_energy_eV_per_atom": -3.848, "structure_is_from": "our own calculations"}, {"formula": "Lu2O3", "space_group": "Ia-3", "share_of_atoms": 0.417, "formation_energy_eV_per_atom": -3.86, "structure_is_from": "the Materials Project"}], "energy_above_that_mixture_meV_per_atom": -126}, "structure": {"cell": {"a": 3.768, "c": 5.298}, "sites": [["Lu", "1a", 0, 0, 0], ["Pa", "1d", 0.5, 0.5, 0.5], ["O", "4i", 0, 0.5, 0.2556]], "relaxed_in": "r²SCAN", "before_relaxation": {"source": "a calculated one from the Materials Project", "space_group": "P4/mmm", "cell": {"a": 3.753, "c": 5.269}, "sites": [["Lu", "1a", 0, 0, 0], ["Pa", "1d", 0.5, 0.5, 0.5], ["O", "4i", 0, 0.5, 0.2536]]}}, "notes_on_the_results": {"notes": ["Through its 8 O, Lu shares edges with 4 Lu and 8 Pa. Through its 8 O, Pa shares edges with 8 Lu and 4 Pa.", "Another structure of this formula, one built by analogy with a form of YPaO₄, in space group I4_1/amd, is level with the crystal, and has nearly the same volume.", "No moments survive from a start with parallel spins.", "The band gap is indirect, from M to A. The least direct gap lies at A."]}, "run_times": {"relaxation_and_ground_state": ["r²SCAN single point, 3 runs (6 atoms): from 6 s (108 k-points, spin-polarised) to 18 s (490 k-points) on 4 vCPUs, summing to 32 s.", "r²SCAN relaxation (6 atoms, 108 k-points, 5 steps): 9 s on 4 vCPUs (Intel Xeon 6975P-C).", "r²SCAN single point with band energies, 3 runs (6 atoms, 108 k-points): from 5 s (bands at 13 k-points) to 6 s (bands at 89 k-points) on 4 vCPUs (Intel Xeon 6975P-C), summing to 16 s.", "r²SCAN+SOC single point with band energies, 2 runs (6 atoms, 72 k-points): 23 s (bands at 11 k-points) and 57 s (with a search for the band edges over many further k-points) on 4 vCPUs (Intel Xeon).", "Together these used 9.1 vCPU-minutes."]}}